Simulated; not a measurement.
{"formula": "Li2FeSiO4", "space_group": "Pmn2_1", "property": "a calculation that gave no result", "of": {"calculation": "magnetocrystalline anisotropy", "settings": {"functional": "r2SCAN", "self-consistent": false}}, "method": {"name": "magnetocrystalline anisotropy, for the crystal as relaxed in r²SCAN+U (U = 2.5 eV on Fe)", "program": "dft"}, "notes": ["The remaining notes are on the crystal's structure and ground state.", "In our tests on oxides, the gap in r²SCAN with a U missed measured ones by 0.5 eV on average, and was about as often too wide as too narrow.", "r²SCAN+U can choose the wrong magnetic order, or give one to a crystal that really has none."], "caution": "The crystal's structure or ground state is in some doubt; see the notes after the results.", "structure": {"cell": {"a": 6.282, "b": 5.305, "c": 4.926}, "sites": [["Li", "4b", 0.25, 0.1689, 0], ["Fe", "2a", 0, 0.3211, 0.493], ["Si", "2a", 0, 0.6695, 0.0091], ["O", "2a", 0, 0.3737, 0.9115], ["O", "2a", 0, 0.6795, 0.3406], ["O", "4b", 0.2136, 0.8144, 0.898]], "relaxed_in": "r²SCAN+U (U = 2.5 eV on Fe)", "starting_structure": "a measured one from the Crystallography Open Database"}, "ground_state": {"method": "r²SCAN+U", "program": "dft", "energy_above_hull_meV_per_atom": 0, "magnetic_order": "antiferromagnetic"}, "notes_on_the_results": {"notes": ["The anisotropy is not settled, since the spins' response to spin–orbit coupling comes out unstable. An unstable response may be the method's fault, or the calculated collinear order may be no minimum.", "The remaining notes are on the crystal's structure and ground state.", "The lowest calculated mixture of competing phases rests on the fitted energy of Fe, with which that metal's compounds are usually off by 0.1 eV for each of its atoms, and seldom by over 0.3. Alloys and other metal-rich compounds of Fe are left out in r²SCAN+U, and one of them might lower the mixture."]}, "run_times": {"this_calculation": ["r²SCAN single point with force-theorem magnetic anisotropy, stopped by an error, 3 runs (32 atoms, 45 k-points, spin-polarised): 69 to 89 s each on 16 vCPUs (AMD EPYC), summing to 3.9 min."]}}